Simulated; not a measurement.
{"formula": "Y5RhSe4", "space_group": "I4/mmm", "property": "electric field gradients and quadrupole couplings", "method": {"name": "r²SCAN", "program": "dft", "known_error": "In our tests on 74 crystals, 83 quadrupole couplings of various elements lay typically 10% from the measured ones, and within 25% four times in five, though small ones can be far off."}, "notes": ["The gradients are for atoms at rest. Vzz is the tensor's principal value of largest size. A site's number counts its element's sites in the structure's order."], "caution": "Some of these results are doubtful; see the notes after them.", "values": {"sites": {"Y1": {"Vzz_1e21_V_per_m2": 9.71, "asymmetry": 0.0}, "Y2": {"Vzz_1e21_V_per_m2": -0.03}, "Y3": {"Vzz_1e21_V_per_m2": 0.87, "asymmetry": 0.0}, "Rh": {"Vzz_1e21_V_per_m2": 14.8, "asymmetry": 0.0, "Vzz_axis": "along c (towards a neighbouring Y)"}, "Se1": {"Vzz_1e21_V_per_m2": -0.92, "asymmetry": 0.0}, "Se2": {"Vzz_1e21_V_per_m2": 1.58, "asymmetry": 0.0}}}, "structure": {"cell": {"a": 4.06, "c": 29.065}, "sites": [["Y", "2a", 0, 0, 0], ["Y", "4e", 0, 0, 0.2062], ["Y", "4e", 0, 0, 0.4088], ["Rh", "2b", 0, 0, 0.5], ["Se", "4e", 0, 0, 0.1044], ["Se", "4e", 0, 0, 0.3058]], "relaxed_in": "r²SCAN", "starting_structure": "a calculated one from the Alexandria database"}, "ground_state": {"method": "r²SCAN", "program": "dft", "energy_above_hull_meV_per_atom": 49, "magnetic_order": "none"}, "notes_on_the_results": {"notes": ["By Löwdin's projections, Rh's d orbitals hold 8.51 electrons, and dxy + dx²−y² − (dxz + dyz)/2 − dz² is +0.11, with z along the axis of Vzz. These counts move charge from anions to cations, so they compare only between sites with like neighbours, and to about 0.03 electron. A positive imbalance makes Vzz more positive, but uneven p orbitals, which aren't counted, often outweigh it.", "At Y1, Y2, Y3, Se1 and Se2, a coarser mesh of k-points may change the gradient by up to a quarter, or by 0.04 × 10²¹ V/m² where it is small.", "At Y2 the asymmetry comes out as 0.00. Only Vzz is given as a value, and it shows only that the gradient is near zero, since in a metal so small a one may be mostly the k-mesh's noise."]}, "run_times": {"this_property": ["r²SCAN single point with electric field gradients, 2 runs (10 atoms): 14 s (1,024 k-points) and 17 s (1,600 k-points) on 16 vCPUs (AMD EPYC).", "r²SCAN single point (10 atoms, 400 k-points): 30 s on 4 vCPUs (AMD EPYC).", "Together these used 10 vCPU-minutes."]}}